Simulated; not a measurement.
{"material": "amorphous Ta₇₄Sr₂₁Hf₅ oxide", "family": "amorphous high-κ oxides", "design": {"base": "Ta", "second": "Hf", "second_percent": 5, "third": "Sr", "third_percent": 21, "fourth": null, "fourth_percent": 0, "nitrogen": 0}, "nominal_atomic_percent": {"Hf": 1.58, "O": 68.35, "Sr": 6.65, "Ta": 23.42}, "method": "One cell of this glass, which learned potentials quenched from the melt and DFT then relaxed. One cell's values scatter about the glass's. Springs kept the hot anions from pairing. So fast a quench leaves more disorder than a real glass has, and the composition may really crystallise or unmix. VASP then calculated the cells in r²SCAN+rVV10 at one k-point, without spin. A cell counts as relaxed if no force is over 0.15 eV/Å. A learned potential proposes how the ions follow a strain or a field, and directions in which it slides are pinned. That can leave one cell's modulus a fifth too high. The moduli are Voigt's averages, an upper bound. Neighbours are counted within 1.32 times the cation's usual distance to its three nearest anions, and their means are over the cations. The mean bond length averages each kind of bond's median. The formation energy is from the elements' crystals and molecules, whose runs had their own cutoff and k-meshes, with no correction. The electrons' responses are plain r²SCAN's. The spectrum is of independent electrons on a finer mesh, with the empty bands raised by HSE06's shift. Tauc's line is fitted where α is 30,000 to 200,000 per cm, and no gap is given where it ends well below the cells' lowest transitions. The index is at 633 nm, from ε∞ in a finite field, with that spectrum's dispersion.", "check_against_measurements": {"summary": "Against measurements on dense films and bulk glasses of oxides and oxynitrides, this method's mean error, and its root-mean-square error in a change, were: density 1% low and 5% (45 cases); Young's modulus 18% low and 21% (29 cases); index 1% high and 3% (34 cases); dielectric constant κ 3% low and 37% (76 cases); Tauc gap 13% low and 23% (31 cases, and 1 with no value). Over amorphous materials of all sorts, they were 1% high and 2% for 50 bond lengths, and 1% high and 13% for 53 coordination numbers. No formation energy or thermal conductivity was compared.", "properties": {"density": {"bar": "met", "least_change_taken_as_resolved": "12%"}, "Young's modulus": {"bar": "missed, with an error in a change of 21% (23% among films), against a bar of 11% and 64% for predicting no change", "least_change_taken_as_resolved": "26%"}, "refractive index": {"bar": "missed, with an error in a change of 4.1% among films, against a bar of 3.5% and 19% for predicting no change", "least_change_taken_as_resolved": "7%"}, "dielectric constant κ": {"bar": "missed, with an error in a change of 37% (45% among films), against a bar of 15% and 90% for predicting no change", "least_change_taken_as_resolved": "57%"}, "Tauc gap": {"bar": "missed, with an error in a change of 23%, against a bar of 9% and 39% for predicting no change", "least_change_taken_as_resolved": "26%"}, "mean bond length": {"bar": "missed, with an error in a change of 2.7% among films, against a bar of 2% and 22% for predicting no change", "least_change_taken_as_resolved": "4%"}, "mean coordination number": {"bar": "missed, with an error in a change of 13% (15% among films), against a bar of 10% and 69% for predicting no change", "least_change_taken_as_resolved": "17%"}}}, "atoms_in_the_cell": {"Hf": 1, "O": 69, "Sr": 7, "Ta": 24}, "density_g_per_cm3": 7.47, "youngs_modulus_gpa": 90.652, "mean_coordination": 6.25, "mean_bond_length_angstrom": 2.157, "formation_energy_ev_per_atom": -3.16, "static_dielectric_constant": 19.422, "refractive_index": 2.068, "tauc_gap_ev": 4.69, "bulk_modulus_gpa": 73.197, "shear_modulus_gpa": 35.039, "electronic_dielectric_constant": 4.111, "hse06_gap_between_levels_at_gamma_ev": 4.779, "failures": [], "structure_from_the_learned_potential": {"cubic_cell_side_angstrom": 11.211, "positions_angstrom": {"Hf": [[6.857, 1.216, 4.406]], "O": [[3.852, 3.311, 5.133], [2.371, 9.338, 10.075], [7.325, 0.174, 8.494], [4.405, 7.745, 2.788], [5.307, 5.728, 4.322], [0.662, 10.977, 8.73], [2.029, 6.557, 3.184], [7.054, 5.21, 2.427], [9.053, 7.562, 6.805], [6.085, 2.361, 9.224], [8.08, 2.165, 3.019], [6.92, 4.662, 10.57], [6.849, 10.825, 3.108], [7.016, 10.201, 10.851], [1.905, 0.547, 0.21], [10.748, 8.826, 10.144], [1.534, 3.171, 10.82], [8.312, 0.619, 5.698], [2.576, 0.52, 5.328], [9.835, 1.489, 9.207], [10.248, 0.025, 0.152], [8.171, 2.691, 7.36], [5.162, 0.515, 5.438], [10.684, 1.231, 6.602], [6.958, 8.448, 1.897], [4.884, 9.147, 7.07], [2.854, 10.398, 7.319], [4.108, 4.806, 2.004], [1.11, 5.733, 0.422], [7.694, 7.474, 10.022], [4.172, 3.538, 10.601], [7.789, 1.631, 0.033], [9.598, 7.343, 3.028], [10.146, 4.325, 2.733], [0.561, 10.268, 6.025], [10.04, 3.721, 10.664], [9.026, 5.944, 0.726], [0.872, 9.429, 1.267], [0.516, 2.553, 4.155], [5.488, 9.092, 4.696], [0.301, 7.334, 5.535], [6.689, 3.286, 5.34], [2.755, 8.581, 5.118], [5.185, 8.388, 9.579], [10.577, 2.104, 1.552], [4.77, 10.904, 9.222], [5.374, 1.967, 3.276], [8.212, 5.04, 8.357], [9.316, 9.196, 4.657], [6.751, 5.495, 6.536], [9.385, 10.258, 7.295], [9.504, 3.186, 5.098], [1.468, 2.58, 6.95], [4.76, 9.401, 0.91], [10.271, 4.606, 6.907], [5.475, 6.723, 0.562], [10.401, 6.051, 9.55], [4.767, 1.216, 0.071], [2.747, 2.029, 2.744], [10.222, 0.385, 3.701], [1.217, 4.924, 5.186], [2.67, 1.418, 8.813], [4.612, 4.263, 7.635], [8.758, 5.678, 4.756], [1.656, 5.026, 8.72], [3.892, 10.63, 3.397], [4.432, 5.909, 9.442], [2.694, 7.622, 8.097], [3.469, 5.945, 6.118]], "Sr": [[1.423, 0.062, 2.715], [6.102, 3.037, 1.355], [2.625, 7.736, 0.948], [9.02, 9.733, 2.038], [0.089, 8.426, 7.927], [7.229, 8.857, 7.858], [1.668, 4.191, 2.421]], "Ta": [[8.543, 5.804, 10.026], [9.62, 1.823, 11.062], [0.474, 4.748, 10.271], [3.76, 1.687, 4.232], [6.189, 8.419, 0.064], [8.893, 5.674, 2.542], [5.411, 9.544, 2.847], [3.76, 9.336, 8.754], [0.595, 10.143, 10.755], [1.422, 0.613, 7.258], [6.159, 0.576, 10.113], [5.473, 4.119, 9.46], [2.095, 6.798, 4.949], [4.012, 10.039, 5.58], [3.214, 5.825, 8.08], [9.929, 2.372, 3.328], [8.818, 0.965, 7.708], [9.671, 7.337, 5.121], [5.271, 6.11, 2.414], [5.297, 4.547, 5.726], [0.23, 3.483, 5.855], [10.056, 10.756, 5.495], [8.358, 4.366, 6.483], [2.914, 1.838, 10.553]]}}, "structure_relaxed_by_dft": {"cubic_cell_side_angstrom": 11.152, "positions_angstrom": {"Hf": [[6.836, 1.216, 4.375]], "O": [[3.818, 3.329, 5.001], [2.289, 9.212, 10.009], [7.295, 0.161, 8.483], [4.358, 7.71, 2.814], [5.422, 5.765, 4.331], [0.658, 10.919, 8.704], [1.958, 6.571, 3.146], [7.027, 5.167, 2.359], [8.994, 7.49, 6.814], [5.995, 2.312, 9.178], [8.052, 2.165, 2.973], [6.901, 4.609, 10.494], [6.851, 10.752, 3.076], [6.985, 10.103, 10.826], [1.878, 0.503, 0.206], [10.532, 8.838, 10.105], [1.47, 3.13, 10.76], [8.284, 0.627, 5.678], [2.573, 0.535, 5.293], [9.833, 1.565, 9.147], [10.186, 0.078, 0.149], [8.1, 2.667, 7.323], [5.154, 0.542, 5.415], [10.644, 1.248, 6.568], [6.909, 8.297, 1.916], [4.861, 9.087, 7.05], [2.855, 10.361, 7.287], [4.095, 4.755, 2.098], [1.151, 5.717, 0.407], [7.632, 7.39, 10.015], [4.141, 3.55, 10.586], [7.733, 1.62, 0.027], [9.583, 7.328, 3.042], [10.122, 4.329, 2.744], [0.571, 10.232, 5.996], [9.899, 3.816, 10.592], [9.035, 5.985, 0.741], [0.804, 9.354, 1.272], [0.549, 2.529, 4.128], [5.48, 9.054, 4.69], [0.299, 7.332, 5.526], [6.66, 3.267, 5.264], [2.745, 8.577, 5.072], [5.14, 8.31, 9.538], [10.551, 2.165, 1.512], [4.721, 10.806, 9.218], [5.363, 1.924, 3.216], [8.254, 5.006, 8.313], [9.227, 9.152, 4.665], [6.678, 5.412, 6.612], [9.347, 10.205, 7.268], [9.464, 3.172, 5.071], [1.499, 2.583, 6.936], [4.747, 9.339, 0.923], [10.241, 4.614, 6.852], [5.334, 6.65, 0.543], [10.402, 6.097, 9.481], [4.739, 1.202, 0.121], [2.736, 2.001, 2.629], [10.173, 0.382, 3.654], [1.228, 4.918, 5.156], [2.672, 1.417, 8.799], [4.525, 4.164, 7.566], [8.649, 5.659, 4.735], [1.636, 4.973, 8.64], [3.886, 10.602, 3.377], [4.435, 5.882, 9.316], [2.669, 7.564, 7.993], [3.496, 5.918, 6.02]], "Sr": [[1.409, 0.018, 2.71], [6.072, 3.046, 1.331], [2.617, 7.693, 0.955], [8.999, 9.639, 1.948], [0.041, 8.292, 7.947], [7.191, 8.794, 7.846], [1.657, 4.186, 2.415]], "Ta": [[8.555, 5.726, 9.996], [9.56, 1.865, 10.996], [0.479, 4.745, 10.204], [3.735, 1.675, 4.139], [6.162, 8.3, 0.054], [8.853, 5.665, 2.549], [5.4, 9.484, 2.829], [3.715, 9.247, 8.696], [0.552, 10.082, 10.69], [1.429, 0.623, 7.234], [6.12, 0.547, 10.091], [5.429, 4.091, 9.393], [2.076, 6.799, 4.914], [4.007, 10.017, 5.557], [3.196, 5.752, 7.971], [9.896, 2.373, 3.297], [8.787, 0.953, 7.687], [9.604, 7.304, 5.113], [5.256, 6.091, 2.427], [5.257, 4.518, 5.675], [0.251, 3.462, 5.828], [10.007, 10.709, 5.457], [8.316, 4.339, 6.444], [2.899, 1.822, 10.548]]}}, "run_times": ["melt and quench on the learned potential PET-MAD-S 1.6 (with VASP's single points, to correct its pressure), 6 runs (101 to 104 atoms): 3,746 to 6,413 s each on 4 vCPUs (Intel Xeon).", "r²SCAN+rVV10 relaxation in VASP, 6 runs (101 to 104 atoms): 363 to 1,929 s each on 16 vCPUs (AMD EPYC, Intel Xeon).", "r²SCAN response to a field in VASP, 4 runs (101 to 104 atoms): 1,835 to 4,400 s each on 16 vCPUs (AMD EPYC, Intel Xeon).", "r²SCAN+rVV10 force constants in VASP, 4 runs (101 to 104 atoms): 567 to 1,448 s each on 16 vCPUs (AMD EPYC, Intel Xeon).", "r²SCAN+rVV10 elastic constants in VASP, 6 runs (101 to 104 atoms): 728 to 1,505 s each on 16 vCPUs (AMD EPYC, Intel Xeon).", "HSE06 levels in VASP, 4 runs (101 to 104 atoms): 169 to 978 s each on 16 vCPUs (AMD EPYC, Intel Xeon).", "r²SCAN optical spectrum in VASP, 4 runs (101 to 104 atoms): 706 to 938 s each on 16 vCPUs (AMD EPYC, Intel Xeon).", "r²SCAN response to a field in VASP (again, by damped steps, as the Born charges had missed their sum rule) (102 atoms): 3,785 s on 16 vCPUs (AMD EPYC)."]}